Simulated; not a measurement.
{"material": "amorphous La₀.₉Lu₀.₁O₁.₅ on GaN", "family": "amorphous insulators on GaN and silicon carbide", "design": {"channel": "GaN", "host": "La", "guest": "Lu", "share": 0.1, "nitrogen": 0}, "what": "one cell of amorphous La₀.₉Lu₀.₁O₁.₅", "formula": "La34Lu4O57", "method": "Quenched from the melt with the learned potential PET-MAD, which also gave the vibrations, and relaxed with its cell in r²SCAN (our DFT code). The gap with vibrations is from one snapshot, so its difference from the gap at rest is noisy. A gap is at Γ. It passes over one filled level for every 20 anions, and up to as many empty ones that are spread over fewer than ten atoms. The optical permittivity is from r²SCAN in VASP.", "check_against_measurements": {"summary": "Barriers for holes were compared with 18 photoemission values from three groups, mostly of simple oxides on GaN. A change of insulator within one group's values was 0.63 eV off, against 1.03 eV for predicting no change, but among the metal oxides alone it was hardly better than predicting no change. Barriers for electrons failed the same check (1.6 eV off, no better than no change), and oxynitrides, the interface's own dipole and the other properties are unchecked.", "properties": {"barrier for holes": {"bar": "missed, with an error in a change of 0.63 eV, where 0.5 was allowed and predicting no change gives 1.03", "least_change_taken_as_resolved": "0.65 eV"}}, "failed": {"barrier for electrons": "an error in a change of 1.63 eV, against a bar of 0.50 and 1.60 for predicting no change"}}, "known_limit": "Against 12 measured cases on GaN and SiC, ten of this method's conduction edges were within about 0.8 eV, as often high as low. MgO's was about 3 eV too low, and that of an oxide of Al and Ti 1.5 eV too high. So a change in the barrier for electrons between insulators was no better than predicting none.", "caveats": ["By our own rule, a cell is partly crystallised if its cations' strongest Bragg peak is over half a perfect crystal's. Glassy ones have 0.15 to 0.4 of it, and some lie between.", "The hybrid's gaps of these glasses can miss those of real films by about 2 eV either way. Silica's is 9.9 eV against a measured 8.9 (Afanas'ev and Stesmans, 2000), and MgO's barriers on GaN are 2.3 eV for holes and 0.1 for electrons, against a measured 1.2 and 2.8 (Supardan and colleagues, 2019)."], "quench_ps": 13.8, "partly_crystallised": true, "density_g_cm3": 6.174, "optical_permittivity_zz": 4.069, "gap_ev": {"r2scan": 3.412, "hse06": 4.412, "dielectric_dependent_pbe0": 5.11, "dielectric_dependent_pbe0_with_vibrations": 4.773}, "cations": {"La": {"anions_around": 6.0, "median_bond_angstrom": 2.436}, "Lu": {"anions_around": 6.0, "median_bond_angstrom": 2.232}}, "largest_force_left_ev_angstrom": 0.03, "structure_from_learned_potential": {"lattice_angstrom": [[11.89, 0.0, 0.0], [0.0, 11.89, 0.0], [0.0, 0.0, 11.89]], "sites_fractional": [["O", 0.5264, 0.4369, 0.6855], ["O", 0.0147, 0.714, 0.2296], ["Lu", 0.3892, 0.7212, 0.461], ["La", 0.1562, 0.2614, 0.7903], ["La", 0.1657, 0.4109, 0.5142], ["O", 0.8196, 0.4984, 0.5178], ["La", 0.5873, 0.3552, 0.8626], ["O", 0.4864, 0.6923, 0.619], ["La", 0.7364, 0.6227, 0.9331], ["La", 0.6318, 0.7528, 0.2776], ["La", 0.0044, 0.1262, 0.5628], ["La", 0.1294, 0.5576, 0.8727], ["O", 0.4642, 0.2583, 0.979], ["O", 0.3211, 0.5028, 0.9111], ["La", 0.632, 0.5653, 0.5554], ["Lu", 0.3894, 0.9038, 0.1737], ["La", 0.4318, 0.6436, 0.0236], ["O", 0.7563, 0.7011, 0.1179], ["O", 0.2496, 0.1834, 0.9442], ["O", 0.9343, 0.9375, 0.264], ["O", 0.9913, 0.1408, 0.802], ["La", 0.1133, 0.8906, 0.33], ["La", 0.776, 0.3069, 0.4307], ["O", 0.9574, 0.2026, 0.1046], ["O", 0.3283, 0.3356, 0.4434], ["La", 0.4443, 0.4442, 0.3339], ["O", 0.8474, 0.789, 0.8694], ["O", 0.287, 0.5761, 0.5302], ["Lu", 0.2557, 0.0253, 0.5992], ["O", 0.5193, 0.2009, 0.7578], ["O", 0.5267, 0.617, 0.3857], ["La", 0.1515, 0.7428, 0.5974], ["La", 0.9129, 0.823, 0.0964], ["La", 0.1294, 0.0944, 0.0702], ["La", 0.5473, 0.168, 0.1338], ["O", 0.0151, 0.392, 0.8477], ["La", 0.5271, 0.9957, 0.4317], ["O", 0.3349, 0.8632, 0.5673], ["O", 0.0837, 0.4939, 0.3462], ["La", 0.8764, 0.2667, 0.9319], ["La", 0.9882, 0.9483, 0.8136], ["La", 0.3679, 0.5462, 0.7127], ["La", 0.6261, 0.8929, 0.9763], ["O", 0.1444, 0.049, 0.4409], ["O", 0.9823, 0.7753, 0.4888], ["O", 0.9751, 0.318, 0.5568], ["O", 0.8375, 0.9597, 0.6512], ["O", 0.4577, 0.8374, 0.3376], ["O", 0.7486, 0.7331, 0.4654], ["O", 0.7771, 0.9779, 0.0657], ["O", 0.7547, 0.5839, 0.7366], ["O", 0.2292, 0.9993, 0.2082], ["O", 0.1786, 0.2621, 0.1851], ["La", 0.8939, 0.4386, 0.6895], ["La", 0.4798, 0.2682, 0.5763], ["O", 0.5285, 0.7968, 0.1181], ["O", 0.1826, 0.2007, 0.6146], ["La", 0.2892, 0.1639, 0.3285], ["O", 0.8494, 0.4376, 0.2834], ["O", 0.2591, 0.7061, 0.7702], ["O", 0.8715, 0.1258, 0.4166], ["O", 0.5531, 0.7285, 0.8856], ["Lu", 0.4188, 0.1051, 0.8789], ["O", 0.5667, 0.9784, 0.8079], ["O", 0.8502, 0.4502, 0.0235], ["O", 0.5924, 0.5064, 0.0063], ["O", 0.6345, 0.142, 0.5415], ["O", 0.5944, 0.3875, 0.4566], ["O", 0.1016, 0.9311, 0.6572], ["O", 0.386, 0.1069, 0.5004], ["O", 0.0433, 0.9359, 0.9946], ["O", 0.2929, 0.76, 0.1109], ["O", 0.6984, 0.2629, 0.0164], ["O", 0.0081, 0.6277, 0.7028], ["La", 0.8511, 0.7392, 0.6707], ["La", 0.7114, 0.4161, 0.1451], ["O", 0.2221, 0.7426, 0.3869], ["O", 0.3648, 0.5247, 0.175], ["O", 0.4634, 0.0092, 0.0302], ["La", 0.019, 0.3864, 0.1788], ["O", 0.4238, 0.2903, 0.2144], ["La", 0.4248, 0.8356, 0.7472], ["La", 0.1943, 0.6294, 0.2192], ["La", 0.3109, 0.3602, 0.0619], ["La", 0.8252, 0.0937, 0.2128], ["O", 0.6977, 0.2447, 0.2574], ["O", 0.1975, 0.4401, 0.7094], ["O", 0.1322, 0.4966, 0.068], ["O", 0.4511, 0.06, 0.2711], ["La", 0.6931, 0.0982, 0.7142], ["O", 0.6897, 0.9421, 0.3258], ["O", 0.3243, 0.0106, 0.7634], ["La", 0.836, 0.9166, 0.4477], ["La", 0.9182, 0.6075, 0.3781], ["O", 0.7627, 0.29, 0.7651]]}, "structure_after_r2scan": {"lattice_angstrom": [[12.151, -0.261, 0.22], [-0.261, 11.855, 0.161], [0.22, 0.161, 11.84]], "sites_fractional": [["O", 0.5274, 0.4409, 0.6931], ["O", 0.0168, 0.7197, 0.2316], ["Lu", 0.3911, 0.7212, 0.4611], ["La", 0.1493, 0.2544, 0.7933], ["La", 0.1745, 0.414, 0.5234], ["O", 0.8143, 0.486, 0.5159], ["La", 0.6013, 0.3566, 0.8622], ["O", 0.4893, 0.6989, 0.6147], ["La", 0.7192, 0.6348, 0.9181], ["La", 0.6351, 0.7579, 0.2745], ["La", 0.0014, 0.1324, 0.5614], ["La", 0.1305, 0.5481, 0.8783], ["O", 0.463, 0.2639, 0.9769], ["O", 0.3183, 0.5097, 0.9216], ["La", 0.6342, 0.5702, 0.5523], ["Lu", 0.394, 0.9041, 0.1769], ["La", 0.4315, 0.6426, 0.0315], ["O", 0.7608, 0.6731, 0.1248], ["O", 0.2473, 0.1792, 0.9473], ["O", 0.94, 0.9488, 0.2548], ["O", 0.9809, 0.138, 0.8006], ["La", 0.1114, 0.8845, 0.3356], ["La", 0.7608, 0.306, 0.4252], ["O", 0.9574, 0.2046, 0.1022], ["O", 0.3321, 0.339, 0.4451], ["La", 0.4522, 0.4431, 0.3265], ["O", 0.8458, 0.7936, 0.867], ["O", 0.286, 0.5821, 0.5427], ["Lu", 0.2521, 0.0223, 0.605], ["O", 0.5259, 0.2016, 0.7618], ["O", 0.5271, 0.6203, 0.3822], ["La", 0.1563, 0.736, 0.602], ["La", 0.9071, 0.8194, 0.1015], ["La", 0.1256, 0.0862, 0.0826], ["La", 0.546, 0.1778, 0.1328], ["O", 0.017, 0.3868, 0.8507], ["La", 0.5241, 0.9987, 0.4335], ["O", 0.3364, 0.8644, 0.5659], ["O", 0.0837, 0.4928, 0.3576], ["La", 0.8757, 0.2611, 0.9268], ["La", 0.9854, 0.9464, 0.8183], ["La", 0.3736, 0.5493, 0.7216], ["La", 0.6224, 0.9016, 0.9688], ["O", 0.1409, 0.0449, 0.4469], ["O", 0.9849, 0.7765, 0.4892], ["O", 0.9926, 0.3236, 0.5779], ["O", 0.8436, 0.9682, 0.636], ["O", 0.4647, 0.8398, 0.336], ["O", 0.7567, 0.7274, 0.4477], ["O", 0.7728, 0.9649, 0.0713], ["O", 0.7526, 0.5988, 0.7214], ["O", 0.2347, 0.9951, 0.2104], ["O", 0.1799, 0.2483, 0.1953], ["La", 0.8894, 0.4436, 0.6948], ["La", 0.4766, 0.27, 0.5827], ["O", 0.534, 0.8004, 0.1156], ["O", 0.1841, 0.1936, 0.62], ["La", 0.2927, 0.1601, 0.3341], ["O", 0.857, 0.4398, 0.2706], ["O", 0.257, 0.7005, 0.77], ["O", 0.8734, 0.1383, 0.4091], ["O", 0.5433, 0.7314, 0.8821], ["Lu", 0.4129, 0.1105, 0.8831], ["O", 0.5711, 0.9731, 0.7939], ["O", 0.8028, 0.4588, 0.9437], ["O", 0.5811, 0.506, 0.0254], ["O", 0.6306, 0.1531, 0.5345], ["O", 0.5889, 0.3916, 0.4588], ["O", 0.1024, 0.918, 0.6682], ["O", 0.3869, 0.1077, 0.504], ["O", 0.0407, 0.9324, 0.9973], ["O", 0.3005, 0.7602, 0.1146], ["O", 0.7011, 0.2514, 0.0151], ["O", 0.0086, 0.6217, 0.7043], ["La", 0.8669, 0.7457, 0.6638], ["La", 0.7285, 0.4323, 0.1268], ["O", 0.2264, 0.7426, 0.3846], ["O", 0.3496, 0.5203, 0.1832], ["O", 0.468, 0.0126, 0.0271], ["La", 0.032, 0.3666, 0.2082], ["O", 0.4187, 0.2895, 0.213], ["La", 0.423, 0.8383, 0.7449], ["La", 0.1913, 0.6288, 0.221], ["La", 0.3116, 0.3571, 0.0633], ["La", 0.816, 0.0953, 0.2082], ["O", 0.6912, 0.2554, 0.2523], ["O", 0.2114, 0.4319, 0.7214], ["O", 0.1205, 0.4862, 0.0787], ["O", 0.4523, 0.0607, 0.2731], ["La", 0.6944, 0.1012, 0.7032], ["O", 0.6926, 0.9488, 0.3314], ["O", 0.3279, 0.0116, 0.7642], ["La", 0.8405, 0.9198, 0.4392], ["La", 0.9156, 0.6037, 0.3755], ["O", 0.7651, 0.2816, 0.7588]]}, "run_times": ["r²SCAN and HSE06 on the channel's crystal in our DFT code (4 atoms): 11 s on 16 vCPUs (Intel Xeon).", "melt, quench and vibrations of the glass with PET-MAD, 6 runs (95 atoms): 823 to 1,118 s each on 4 vCPUs (AMD EPYC, Intel Xeon).", "r²SCAN relaxation of the glass in our DFT code, 6 runs (95 atoms): 360 to 1,036 s each on 16 vCPUs (Intel Xeon).", "levels of the glass in our DFT code, once with HSE06 and twice with dielectric-dependent PBE0, 6 runs (95 atoms): 427 to 945 s each on 16 vCPUs (Intel Xeon).", "melt and quench of the insulator on the channel with PET-MAD, 10 runs (277 atoms): 819 to 1,405 s each on 16 vCPUs (AMD EPYC, Intel Xeon).", "r²SCAN relaxation of the stack in our DFT code, 10 runs (367 atoms): 796 to 1,752 s each on 16 vCPUs (Intel Xeon)."]}